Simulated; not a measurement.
{"formula": "YMgSn", "space_group": "I4/mmm", "property": "Mössbauer parameters", "of": {"nucleus": "119Sn"}, "method": {"name": "r²SCAN", "program": "dft", "known_error": "In our tests its isomer shifts missed 27 measured ones by 0.12 mm/s on average, and its splittings were typically a quarter off, and too large for tin(II)."}, "notes": ["The parameters are for atoms at rest. Velocities are for the γ ray of 23.87 keV. The splitting has the sign of eQVzz, for the excited level's tabulated quadrupole moment Q of −132 mb (Stone, IAEA, INDC(NDS)-0833, 2021).", "The isomer shift is against CaSnO₃ or SnO₂, from the density at the nucleus by a straight line that is fitted to the measured shifts of 27 sites. How well it ranks similar crystals hasn't been tested.", "Spin–orbit coupling is left out, which can move the gradients at and beside Sn. In our tests it moved some heavy elements' by next to nothing, and Bi's in Bi₂Se₃ by over half."], "caution": "The crystal's structure or ground state is in some doubt; see the notes after the results.", "values": {"sites": {"Sn": {"isomer_shift_mm_per_s": 1.83, "quadrupole_splitting_mm_per_s": -0.54, "Vzz_1e21_V_per_m2": 6.48, "asymmetry": 0, "Vzz_axis": "along c (towards a neighbouring Y)"}}}, "structure": {"cell": {"a": 4.396, "c": 15.887}, "sites": [["Y", "4e", 0, 0, 0.1663], ["Mg", "4c", 0, 0.5, 0], ["Sn", "4e", 0, 0, 0.3643]], "relaxed_in": "r²SCAN", "starting_structure": "a calculated one from the Alexandria database"}, "ground_state": {"method": "r²SCAN", "program": "dft", "energy_above_hull_meV_per_atom": 0, "magnetic_order": "none"}, "notes_on_the_results": {"notes": ["By Löwdin's projections, Sn's valence shell holds 1.47 s and 3.68 p electrons, of which the p orbital along the axis of Vzz holds 1.23 electrons, and the two across it 1.22 each on average. These counts move charge from anions to cations, so they compare only between sites with like neighbours, and to about 0.03 electron. In our tests an imbalance of under 0.2 electron followed the gradient poorly. In a few test crystals an s electron was worth about +3.6 mm/s of shift, and a p electron −0.4.", "The remaining notes are on the crystal's structure and ground state.", "Learned potentials relaxed some other structures of this formula and put them higher, and DFT didn't calculate them, so one may still be lower."]}, "run_times": {"this_property": ["r²SCAN single point with electric field gradients (6 atoms, 2,700 k-points): 8 s on 16 vCPUs (AMD EPYC).", "r²SCAN single point with electric field gradients (6 atoms, 1,200 k-points): 13 s on 4 vCPUs (AMD EPYC).", "r²SCAN single point (6 atoms, 576 k-points): 12 s on 4 vCPUs (AMD EPYC).", "Together these used 3.8 vCPU-minutes."]}}